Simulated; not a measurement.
{"series": "Capture at the levels of In_Hf–v_O in monoclinic HfO₂", "what_changes": "the charge", "about": "These values are gathered from the members' own records, and the series may have further members that aren't given here. A pair of members is compared in the methods that have both. The methods disagree on it if two put it in opposite orders, each by more than any stated margin, and it's otherwise too close to tell if one is within that margin. Signs are counted likewise. A percentage is null where the mean size is within the margin. Agreement between methods doesn't show that they're right.", "quantities": [{"quantity": "the level above the valence band, in eV", "methods_and_checks": ["DFT, in supercells of 120 to 224 sites, with the screened hybrid HSE06, r²SCAN with 1/ε∞ of exact exchange (DD-r²SCAN), the middle-range hybrid HISS and plain r²SCAN. Each has its own band edges and its own curves, along the line between the two charges' minima. A small v is a vacancy. HSE06's levels passed their lab check, missing 55 measured ones, mostly in Si, Ge and GaN, by 0.13 eV on average (10% of the gap), while HISS's and r²SCAN's failed it. HSE06's differences within a host missed by 0.14 eV, nearly their own mean size, its only three in oxides were about 0.4 eV too shallow, and no gate oxide or silicon nitride was checked."], "members": [{"member": "(+2/+1)", "note": "It lies on site 2 of O's 2 kinds (3 Hf at a mean 2.08 Å in the crystal). Its own record has further notes.", "HSE06": 0.23, "DD-r²SCAN": 0.7, "HISS": 0.73}, {"member": "(+1/0)", "note": "It lies on site 2 of O's 2 kinds (3 Hf at a mean 2.08 Å in the crystal). 0 is never the stable charge.", "HSE06": 3.8, "DD-r²SCAN": 4.23, "HISS": 4.47, "r²SCAN": 2.96}, {"member": "(0/-1)", "note": "It lies on site 2 of O's 2 kinds (3 Hf at a mean 2.08 Å in the crystal). 0 is never the stable charge. Its own record has further notes.", "HSE06": 3.28, "DD-r²SCAN": 3.82, "HISS": 3.96, "r²SCAN": 2.54}, {"member": "(-1/-2)", "note": "It lies on site 2 of O's 2 kinds (3 Hf at a mean 2.08 Å in the crystal). It's outside the gap in r²SCAN.", "HSE06": 5.48, "DD-r²SCAN": 5.98, "HISS": 6.22, "r²SCAN": 4.64}], "agreement": {"margin": 0.03, "all methods": {"on_each_member's_sign": {"agree": 4, "disagree": 0}, "on_each_pair's_order": {"agree": 6, "disagree": 0}}, "DD-r²SCAN against HSE06": {"on_each_member's_sign": {"agree": 4, "disagree": 0}, "on_each_pair's_order": {"agree": 6, "disagree": 0}, "mean_difference": 0.485, "mean_absolute_difference_as_percent_of_the_mean_size": 15.2, "mean_absolute_difference_in_changes_between_members_as_percent_of_their_mean_size": 2.2}, "HISS against HSE06": {"on_each_member's_sign": {"agree": 4, "disagree": 0}, "on_each_pair's_order": {"agree": 6, "disagree": 0}, "mean_difference": 0.647, "mean_absolute_difference_as_percent_of_the_mean_size": 20.3, "mean_absolute_difference_in_changes_between_members_as_percent_of_their_mean_size": 4.5}, "r²SCAN against HSE06": {"on_each_member's_sign": {"agree": 3, "disagree": 0}, "on_each_pair's_order": {"agree": 3, "disagree": 0}, "mean_difference": -0.807, "mean_absolute_difference_as_percent_of_the_mean_size": 19.3, "mean_absolute_difference_in_changes_between_members_as_percent_of_their_mean_size": 4.5}}}, {"quantity": "the mean of the two charges' relaxation energies, in eV", "methods_and_checks": ["DFT, in supercells of 120 to 224 sites, with the screened hybrid HSE06, r²SCAN with 1/ε∞ of exact exchange (DD-r²SCAN), the middle-range hybrid HISS and plain r²SCAN. Each has its own band edges and its own curves, along the line between the two charges' minima. A small v is a vacancy. These missed their lab check: 20 in HSE06, mostly in GaN, were too large by 0.17 eV on average (53% of their mean), as an offset and not a factor, though changes within a host were good to 28%."], "members": [{"member": "(+2/+1)", "note": "It lies on site 2 of O's 2 kinds (3 Hf at a mean 2.08 Å in the crystal). Its own record has further notes. HSE06's, DD-r²SCAN's and HISS's rest on an extended curve.", "HSE06": 1.25, "DD-r²SCAN": 1.31, "HISS": 1.45}, {"member": "(+1/0)", "note": "It lies on site 2 of O's 2 kinds (3 Hf at a mean 2.08 Å in the crystal). 0 is never the stable charge.", "HSE06": 1.4, "DD-r²SCAN": 1.44, "HISS": 1.5, "r²SCAN": 1.31}, {"member": "(0/-1)", "note": "It lies on site 2 of O's 2 kinds (3 Hf at a mean 2.08 Å in the crystal). 0 is never the stable charge. Its own record has further notes.", "HSE06": 1.49, "DD-r²SCAN": 1.54, "HISS": 1.61, "r²SCAN": 1.39}, {"member": "(-1/-2)", "note": "It lies on site 2 of O's 2 kinds (3 Hf at a mean 2.08 Å in the crystal). HSE06's and r²SCAN's rest on an extended curve.", "HSE06": 0.84, "DD-r²SCAN": 0.88, "HISS": 0.9, "r²SCAN": 0.78}], "agreement": {"margin": 0.03, "all methods": {"on_each_member's_sign": {"agree": 4, "disagree": 0}, "on_each_pair's_order": {"agree": 6, "disagree": 0}}, "DD-r²SCAN against HSE06": {"on_each_member's_sign": {"agree": 4, "disagree": 0}, "on_each_pair's_order": {"agree": 6, "disagree": 0}, "mean_difference": 0.0475, "mean_absolute_difference_as_percent_of_the_mean_size": 3.8, "mean_absolute_difference_in_changes_between_members_as_percent_of_their_mean_size": 3.3}, "HISS against HSE06": {"on_each_member's_sign": {"agree": 4, "disagree": 0}, "on_each_pair's_order": {"agree": 6, "disagree": 0}, "mean_difference": 0.12, "mean_absolute_difference_as_percent_of_the_mean_size": 9.6, "mean_absolute_difference_in_changes_between_members_as_percent_of_their_mean_size": 21.0}, "r²SCAN against HSE06": {"on_each_member's_sign": {"agree": 3, "disagree": 0}, "on_each_pair's_order": {"agree": 3, "disagree": 0}, "mean_difference": -0.0833, "mean_absolute_difference_as_percent_of_the_mean_size": 6.7, "mean_absolute_difference_in_changes_between_members_as_percent_of_their_mean_size": 6.2}}}, {"quantity": "the classical barrier to capturing an electron, in eV, where the level is in the gap and the curves give one under 2.5", "methods_and_checks": ["DFT, in supercells of 120 to 224 sites, with the screened hybrid HSE06, r²SCAN with 1/ε∞ of exact exchange (DD-r²SCAN), the middle-range hybrid HISS and plain r²SCAN. Each has its own band edges and its own curves, along the line between the two charges' minima. A small v is a vacancy. These missed their lab check: half of 16 in HSE06 were 0.12 to 2.3 eV where the measured activation energy is under 0.09, so a high one doesn't show that the real capture is slow."], "members": [{"member": "(+2/+1)", "note": "It lies on site 2 of O's 2 kinds (3 Hf at a mean 2.08 Å in the crystal). Its own record has further notes. HSE06's is over 2.5."}, {"member": "(+1/0)", "note": "It lies on site 2 of O's 2 kinds (3 Hf at a mean 2.08 Å in the crystal). 0 is never the stable charge. r²SCAN's rests on an extended curve.", "HSE06": 0.07, "DD-r²SCAN": 0.2, "HISS": 0.09, "r²SCAN": 0.03}, {"member": "(0/-1)", "note": "It lies on site 2 of O's 2 kinds (3 Hf at a mean 2.08 Å in the crystal). 0 is never the stable charge. Its own record has further notes.", "HSE06": 0.28, "DD-r²SCAN": 0.52, "HISS": 0.32, "r²SCAN": 0.13}, {"member": "(-1/-2)", "note": "It lies on site 2 of O's 2 kinds (3 Hf at a mean 2.08 Å in the crystal).", "HSE06": 0.11, "DD-r²SCAN": 0.02, "HISS": 0.08}], "agreement": {"margin": 0.03, "all methods": {"on_each_member's_sign": {"disagree": 0}}, "DD-r²SCAN against HSE06": {"on_each_member's_sign": {"disagree": 0}, "mean_difference": 0.0933, "mean_absolute_difference_as_percent_of_the_mean_size": 100.0, "mean_absolute_difference_in_changes_between_members_as_percent_of_their_mean_size": 157.1}, "HISS against HSE06": {"on_each_member's_sign": {"agree": 3, "disagree": 0}, "on_each_pair's_order": {"disagree": 0}, "mean_difference": 0.01, "mean_absolute_difference_as_percent_of_the_mean_size": 19.6, "mean_absolute_difference_in_changes_between_members_as_percent_of_their_mean_size": 33.3}, "r²SCAN against HSE06": {"on_each_member's_sign": {"disagree": 0}, "on_each_pair's_order": {"disagree": 0}, "mean_difference": -0.095, "mean_absolute_difference_as_percent_of_the_mean_size": 54.3, "mean_absolute_difference_in_changes_between_members_as_percent_of_their_mean_size": 52.4}}}, {"quantity": "the classical barrier to capturing a hole, in eV, where the level is in the gap and the curves give one under 2.5", "methods_and_checks": ["DFT, in supercells of 120 to 224 sites, with the screened hybrid HSE06, r²SCAN with 1/ε∞ of exact exchange (DD-r²SCAN), the middle-range hybrid HISS and plain r²SCAN. Each has its own band edges and its own curves, along the line between the two charges' minima. A small v is a vacancy. These missed their lab check: half of 16 in HSE06 were 0.12 to 2.3 eV where the measured activation energy is under 0.09, so a high one doesn't show that the real capture is slow."], "members": [{"member": "(+2/+1)", "note": "It lies on site 2 of O's 2 kinds (3 Hf at a mean 2.08 Å in the crystal). Its own record has further notes. HSE06's, DD-r²SCAN's and HISS's rest on an extended curve.", "DD-r²SCAN": 0.06, "HISS": 0.09}, {"member": "(+1/0)", "note": "It lies on site 2 of O's 2 kinds (3 Hf at a mean 2.08 Å in the crystal). 0 is never the stable charge.", "HSE06": 1.24, "DD-r²SCAN": 1.67, "HISS": 1.76, "r²SCAN": 0.61}, {"member": "(0/-1)", "note": "It lies on site 2 of O's 2 kinds (3 Hf at a mean 2.08 Å in the crystal). 0 is never the stable charge. Its own record has further notes.", "DD-r²SCAN": 1.58, "HISS": 1.59, "r²SCAN": 0.43}, {"member": "(-1/-2)", "note": "It lies on site 2 of O's 2 kinds (3 Hf at a mean 2.08 Å in the crystal). HSE06's is over 2.5."}]}]}